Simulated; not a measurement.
{"formula": "Ga3O3(PO4)", "space_group": "R3m", "property": "point defect", "of": {"defect": "F on O's site", "site": ["O", "9b", 0.207, 0.793, 0.772]}, "method": {"name": "DD-RSH-CAM supercell at one k-point, with the atoms held where r²SCAN left them after a search in PBEsol, and corrected for its size", "program": "VASP 6.6.1, with our DFT code for the band gap and the permittivities, and pydefect 0.10.1 for the correction", "known_error": "Seventeen donors' levels were 0.19 eV from measured ones on average, but the six deeper than 0.1 eV were 0.4 off and the worst 1.7."}, "notes": ["Only the nearest neighbours are listed, so longer bonds may be left out.", "In our tests on nine oxides of Zn, Cd or main-group metals, DD-RSH-CAM's gap was always wider than the measured one, by 0.7 eV on average. So this gap may be too wide, and levels may lie nearer one edge or both than is given.", "The remaining notes are on the crystal's structure and ground state.", "The gap in r²SCAN is typically 20 to 30% too narrow, by our tests."], "values": {"host_band_gap_eV": 7.43, "stable_charges": [1, -1], "transition_levels": [{"charges": "+1/-1", "above_valence_band_eV": 6.51, "below_conduction_band_eV": 0.92}]}, "structure": {"cell": {"a": 7.904, "c": 6.739}, "sites": [["Ga", "9b", 0.1299, 0.8701, 0], ["P", "3a", 0, 0, 0.5894], ["O", "3a", 0, 0, 0.8238], ["O", "9b", 0.207, 0.793, 0.772], ["O", "9b", 0.2265, 0.7735, 0.1965]], "relaxed_in": "r²SCAN", "starting_structure": "a measured one from the Crystallography Open Database"}, "ground_state": {"method": "r²SCAN", "program": "our DFT code", "energy_above_hull_meV_per_atom": 0, "magnetic_order": "none"}, "notes_on_the_results": {"notes": ["Charges from +1 to −1 were calculated, in a supercell of 88 atoms whose images lie 10.2 Å apart. There, at one mean-value k-point, away from Γ, VASP relaxed 14 defect structures with PBEsol, and then, with r²SCAN, the best at each charge that the defect held. A relaxation stops, often at its first step in the second functional, once it is predicted to gain under 4 meV more in the first or 8 meV in the second, and that gain is counted. One that runs out of steps may have up to 50 meV left. The size correction (after Kumagai and Oba) uses a static permittivity of 7.6 to 9.4 by axis. Of three sites it is on the one that is lowest at a charge of +1, by 0.34 and 0.72 eV in PBEsol. Its other charges were started only there, and on another site its levels may differ.", "VASP then ran DD-RSH-CAM on three of the defect's structures and on the perfect cell, with the atoms held. Those are the states that were stable in r²SCAN or might become so, and the hybrid hasn't tested any other charge. The valence-band top is the perfect cell's highest level, moved by r²SCAN's step from its k-point to the true top, and the gap of 7.4 eV is DD-RSH-CAM's by our DFT code. DD-RSH-CAM's share of exact exchange falls from 100% at short range to 31% at long range, which is the inverse of the crystal's electronic permittivity, and is half way between at 0.3 Å.", "As the Fermi level rises through the gap, the defect's charge goes from +1 to −1. (+1/−1) lies 6.51 eV above the valence-band top and 0.92 eV below the conduction-band bottom. It takes more than one electron at once (negative U), and there the charge 0 lies 0.33 eV higher.", "Counting from the valence-band top, the study from r²SCAN's energies, in HSE06's gap of 5.4 eV, has (+1/0) at 4.86 eV; (0/−1) at 4.86 eV. That puts (+1/0) 0.57 eV and (0/−1) 0.57 eV below HSE06's conduction-band bottom. That study's energy at a charge of 0 isn't plain r²SCAN's, whose self-interaction tends to spread a carrier. The trapped electron's energy is taken from its orbital, as calculated in the same structure without that carrier.", "At a charge of +1, it has 3 Ga at 1.96 to 2.28 Å, where O had 3 Ga at 1.86 to 1.89 Å. At a charge of −1, it has 2 Ga at 1.88 to 2.01 Å, where O had 3 Ga at 1.86 to 1.89 Å (of which 1 Ga is now 2.91 Å away), and lies 1.3 Å off the site, and one O atom has moved 0.8 Å away from the defect's site.", "With self-interaction taken out, the study in r²SCAN traps an electron 0.57 eV from the conduction-band bottom, at a charge of 0. Methods can differ by half an eV or more on such a carrier, even on one structure."]}, "run_times": {"this_property": ["Our DFT code, r²SCAN DFPT permittivity and Born charges with their ground state (11 atoms, 100 k-points, further k-points of its own for the field's response): 10 s on 16 vCPUs (AMD EPYC).", "Our DFT code, RPA@r²SCAN dielectric matrix at one q-point with its ground state (11 atoms, 4 k-points, 1,091 empty bands, 150 eV screening cutoff): 22 s on 16 vCPUs (AMD EPYC).", "Our DFT code, DD-RSH-CAM single point (11 atoms, 54 k-points): 18 s on 16 vCPUs (AMD EPYC).", "Our DFT code, DD-RSH-CAM's screened stand-in single point with band energies (11 atoms, 54 k-points, bands at 3 k-points): 32 s on 16 vCPUs (AMD EPYC).", "Our DFT code, r²SCAN single point (11 atoms, 100 k-points): 9 s on 4 vCPUs (AMD EPYC).", "Our DFT code, HSE06 single point with band energies (11 atoms, 54 k-points, bands at 3 k-points): 27 s on 16 vCPUs (AMD EPYC).", "Our DFT code, r²SCAN single point with band energies (11 atoms, 160 k-points, bands at 4 k-points): 14 s on 4 vCPUs (AMD EPYC).", "Our DFT code, r²SCAN DFPT Γ-point phonons, permittivity and Born charges with their ground state (11 atoms, 100 k-points, further k-points of its own for the field's response): 19 s on 16 vCPUs (AMD EPYC).", "pydefect, finite-size charge corrections, 22 runs: 2 to 5 s each on 4 vCPUs, summing to 59 s.", "Its runs, timed or not, include those on the perfect crystal, and the semilocal search for the defect's structures."]}}